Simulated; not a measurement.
{"formula": "Cr2Se3S", "space_group": "P3m1", "property": "phonon spectrum", "method": {"name": "harmonic phonons by finite displacements in r²SCAN+rVV10", "program": "The DFT code for the forces and phonopy 4.13 for the interpolation, with our own scripts for the force constants and sums", "known_error": "In our tests of r²SCAN on magnetic insulators, mostly with a U, the highest optical frequency at Γ, without any longitudinal shift, was typically 1% from the measured one and at worst 35% (17 crystals), and the entropy, which lacks the spins' part, up to 22% too low (4)."}, "notes": ["The force constants are from frozen waves at 8 distinct wavevectors, on a superlattice that is at least 6 Å across. The softest waves were calculated again with more k-points.", "In its magnetic state the force constants repeat in a cell 2 times the primitive one, in which modes are counted.", "The band gap in r²SCAN+rVV10 is too small for Born charges, so the LO–TO splitting is left out near Γ, and the top of each band of modes may be too low. So may the highest frequency, and any gap between the bands may be too wide or not be real.", "The modes are counted in a larger cell than the crystal's primitive one, and each wave holds several of the crystal's own. So Γ, the zone's boundary and a wave that doubles the cell are here the larger cell's, and no frequency counts as the crystal's value at one of those.", "The sums over the modes are given whether or not the crystal survives to each temperature, and leave out anharmonicity, thermal expansion and the spins' part.", "An instability between the calculated wavevectors could be missed, as could a weak one to a uniform strain.", "The Debye temperature is that of a Debye spectrum with the same mean frequency, and can lie far from the usual one, which rests on the sound waves.", "Wavevectors q are in the reciprocal axes of the conventional cell.", "The remaining notes are on the crystal's structure and ground state.", "r²SCAN+rVV10 can choose the wrong magnetic order, or give one to a crystal that really has none."], "caution": "Some of these results are doubtful; see the notes after them.", "values": {"has_imaginary_modes": false, "highest_frequency_cm-1": 401, "dispersion_in_the_larger_cell_cm-1": {"(ζ, 0, 0)": {"ζ = 0": [0, 0, 0, 21, 23, 45, 114, 125, 125, 136, 137, 138, 146, 155, 162, 170, 174, 183, 189, 199, 200, 212, 249, 250, 280, 288, 292, 294, 317, 325, 325, 334, 343, 350, 366, 401], "ζ = 1/4*": [73, 78, 83, 88, 112, 117, 123, 124, 126, 139, 141, 144, 153, 166, 168, 178, 181, 182, 191, 205, 211, 219, 236, 243, 283, 287, 295, 299, 314, 318, 322, 325, 331, 343, 359, 377], "ζ = 1/2": [112, 112, 121, 121, 129, 129, 140, 140, 144, 144, 152, 152, 162, 162, 181, 181, 190, 190, 197, 197, 218, 218, 245, 245, 284, 284, 292, 292, 308, 308, 316, 316, 328, 328, 359, 359]}, "(ζ, ζ, 0)": {"ζ = 0": [0, 0, 0, 21, 23, 45, 114, 125, 125, 136, 137, 138, 146, 155, 162, 170, 174, 183, 189, 199, 200, 212, 249, 250, 280, 288, 292, 294, 317, 325, 325, 334, 343, 350, 366, 401], "ζ = 1/3*": [85, 87, 92, 99, 114, 126, 129, 137, 138, 143, 149, 150, 154, 170, 173, 175, 178, 187, 190, 201, 220, 223, 231, 241, 277, 286, 286, 297, 308, 312, 315, 323, 327, 340, 353, 370], "ζ = 1/2": [112, 112, 121, 121, 129, 129, 140, 140, 144, 144, 152, 152, 162, 162, 181, 181, 190, 190, 197, 197, 218, 218, 245, 245, 284, 284, 292, 292, 308, 308, 316, 316, 328, 328, 359, 359]}, "(0, 0, ζ)": {"ζ = 0": [0, 0, 0, 21, 23, 45, 114, 125, 125, 136, 137, 138, 146, 155, 162, 170, 174, 183, 189, 199, 200, 212, 249, 250, 280, 288, 292, 294, 317, 325, 325, 334, 343, 350, 366, 401], "ζ = 1/4*": [7, 8, 17, 19, 21, 41, 114, 125, 125, 134, 137, 138, 146, 155, 162, 170, 174, 182, 189, 199, 200, 212, 249, 250, 280, 288, 292, 294, 317, 325, 325, 334, 343, 350, 366, 401], "ζ = 1/2": [11, 14, 17, 17, 29, 33, 114, 125, 126, 133, 137, 138, 147, 155, 162, 170, 174, 182, 189, 199, 200, 212, 249, 250, 280, 288, 292, 294, 317, 325, 325, 334, 343, 350, 366, 401]}}, "density_of_states": {"bin_width_cm-1": 25, "percent_of_modes": [0, 2, 3, 5, 10, 13, 8, 13, 6, 5, 0, 9, 10, 8, 4, 1, 0]}, "mean_frequency_cm-1": 209, "mean_frequency_by_element_cm-1": {"Cr": 254, "Se": 159, "S": 266}, "debye_temperature_of_the_mean_frequency_K": 400, "widest_gap_cm-1": 27, "branch_groups": [{"branches": 22, "range_cm-1": [0, 225], "kinetic_energy_percent": {"Se": 72, "Cr": 18, "S": 10}}, {"branches": 2, "range_cm-1": [231, 250], "kinetic_energy_percent": {"S": 41, "Se": 31, "Cr": 28}}, {"branches": 12, "range_cm-1": [277, 401], "kinetic_energy_percent": {"Cr": 63, "S": 24, "Se": 13}}], "zero_point_energy_meV_per_atom": 38.8, "vibrational_free_energy_meV_per_atom": {"50 K": 38, "100 K": 36, "200 K": 21, "298 K": -5, "600 K": -124, "1000 K": -340}, "vibrational_entropy_J_per_K_mol_atoms": {"50 K": 2.3, "100 K": 8.5, "200 K": 20.2, "298 K": 28.9, "600 K": 45.4, "1000 K": 58.0}, "isochoric_heat_capacity_J_per_K_mol_atoms": {"50 K": 5.1, "100 K": 13.0, "200 K": 20.4, "298 K": 22.7, "600 K": 24.3, "1000 K": 24.7}, "isochoric_specific_heat_at_298_K_J_per_g_K": 0.364, "mean_on_site_force_constant_N_per_m": {"Cr": 223, "Se": 136, "S": 147}, "rms_displacement_along_one_axis_at_298_K_Å": {"Cr": 0.086, "Se": 0.091, "S": 0.092}, "rms_displacement_along_one_axis_at_0_K_Å": {"Cr": 0.041, "Se": 0.041, "S": 0.049}, "rms_displacement_by_axis_at_298_K_Å": {"Cr": {"c": 0.093, "perpendicular to c": 0.082}, "Se": {"c": 0.092, "perpendicular to c": 0.09}, "S": {"c": 0.093, "perpendicular to c": 0.092}}}, "structure": {"cell": {"a": 3.259, "c": 12.705}, "sites": [["Cr", "1a", 0, 0, 0], ["Cr", "1a", 0, 0, 0.4841], ["Se", "1b", "1/3", "2/3", 0.1244], ["Se", "1b", "1/3", "2/3", 0.8756], ["Se", "1c", "2/3", "1/3", 0.6109], ["S", "1c", "2/3", "1/3", 0.3748]], "relaxed_in": "r²SCAN+rVV10", "starting_structure": "a calculated one from the Open Quantum Materials Database"}, "ground_state": {"method": "r²SCAN+rVV10", "program": "dft", "energy_above_hull_meV_per_atom": 182, "magnetic_order": "antiferromagnetic"}, "notes_on_the_results": {"notes": ["With so small a gap the electrons are smeared by 0.15 eV, as a metal's are, which can put some of them across it.", "At Γ the optical modes are at 21, 23, 45, 114, 125, 125, 136, 137, 138, 146, 155, 162, 170, 174, 183, 189, 199, 200, 212, 249, 250, 280, 288, 292, 294, 317, 325, 325, 334, 343, 350, 366 and 401 cm⁻¹.", "On the zone's boundary, where a wave doubles the cell, the lowest mode at each point is 11 cm⁻¹ at q = (0, 0, 1/2), 62 cm⁻¹ at q = (1/4, 0, 0), 64 cm⁻¹ at q = (1/4, 0, 1/2), 112 cm⁻¹ at q = (1/2, 0, 0), 112 cm⁻¹ at q = (0, 1/2, 1/2), 115 cm⁻¹ at q = (1/4, 1/4, 1/2) and 115 cm⁻¹ at q = (1/4, 1/4, 0). The softest has 66% of its kinetic energy on Se and 27% on Cr, and moves the atoms mostly perpendicular to c.", "The displacements are rough, since they rest on long waves that slide layers, chains or molecules past one another.", "The forces are those of its calculated antiferromagnetic order at 0 K.", "The dispersion's lines are in the reciprocal axes of the conventional cell, and run from Γ up to the wave that doubles the cell in which modes are counted, so each point also has the modes that are folded onto it. A point with * is interpolated, which is least sure for the lowest branches, and can make a real mode imaginary. On a superlattice under 10 Å across, a low mode with * can be off by half or more, as one was in our test of HfVGe. The moments make some equivalent directions unlike. Each line is only one of those, and its indices don't say which. Without the LO–TO splitting, its longitudinal modes may be too low at ζ = 0, and any interpolated point is less sure.", "The remaining notes are on the crystal's structure and ground state.", "A non-collinear magnetic order, of which none was calculated, is likely to be lower.", "In its magnetic order, a distortion strains the crystal by up to 0.8% and shifts atoms by up to 0.02 Å, which is averaged out in the structure that is given.", "Calculated moments can open a gap as narrow as this crystal's in one that is really a metal, as r²SCAN's do in TaSe₂, though a real gap may also be wider."]}, "run_times": {"this_property": ["r²SCAN+rVV10 single point, 186 runs (spin-polarised): from 57 s (24 atoms, 128 k-points) to 7.1 min (24 atoms, 336 k-points) on 16 vCPUs, summing to 8.5 h.", "phonopy, phonon spectrum and thermal properties from given force constants (12 atoms): 2 s on 4 vCPUs (AMD EPYC).", "phonopy, phonon density of states from given force constants (12 atoms): 2 s on 4 vCPUs (AMD EPYC).", "phonopy, phonon dispersion from given force constants (12 atoms): 2 s on 4 vCPUs (AMD EPYC).", "Together these used 136 vCPU-hours."]}}